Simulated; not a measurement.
{"formula": "MgCd7O8", "space_group": "P3m1", "property": "point defect", "of": {"defect": "Mg on Cd's site", "site": ["Cd", "1b", "1/3", "2/3", 0.4919]}, "method": {"name": "r²SCAN supercell at one k-point, searched from several starting structures in PBEsol, relaxed in VASP, given its energies by single points in our DFT code, corrected for its size, and set against HSE06's band edges", "program": "VASP 6.6.1 for the supercells' structures, with our DFT code for their energies, our DFT code for the band edges and the permittivity, and pydefect 0.10.1 for the correction", "known_error": "This sort of defect wasn't checked systematically, but donors' levels deeper than 0.1 eV were 0.4 eV from measured ones on average, and anion vacancies' 0.6 eV; formation energies were 0.5 eV off for Schottky and Frenkel pairs, nearly all in halides, and a like calculation of neutral oxygen vacancies was 0.8 eV off. All those tests but the oxygen vacancies' had VASP's energies for the supercells, and not our DFT code's. The cells weren't relaxed again in our DFT code, which would usually change the energies only slightly."}, "notes": ["Charges from +2 to −2 were calculated, in a supercell of 96 atoms whose images lie 11.2 Å apart. There, at one mean-value k-point, away from Γ, VASP relaxed 19 defect structures with PBEsol, and then, with r²SCAN, the best at each charge that the defect held. A relaxation stops, often at its first step in the second functional, once it is predicted to gain under 4 meV more in the first or 8 meV in the second, and that gain is counted. One that runs out of steps may have up to 50 meV left. The size correction (after Kumagai and Oba) uses a static permittivity of 9.7 to 11.0 by axis, from our DFT code's perturbation theory with r²SCAN. That functional gives this crystal a direct gap of only 0.51 eV, so the permittivity is a rough one, from a coarse k-mesh that avoids the points of high symmetry. Of three sites it is on the one that is lowest at a charge of 0, by 0.04 and 0.18 eV in PBEsol. Its other charges were started only there, and on another site its levels may differ.", "An electron that might trap itself beside it wasn't sought. Only the nearest neighbours are listed, so longer bonds may be left out.", "The remaining notes are on the crystal's structure and ground state.", "The gap of an oxide of Zn, Cd, In or tetravalent Sn in r²SCAN is often half the real one."], "caution": "Some of these results are doubtful; see the notes after them.", "structure": {"cell": {"a": 7.184, "c": 5.597}, "sites": [["Mg", "1a", 0, 0, 0], ["Cd", "1b", "1/3", "2/3", 0.4919], ["Cd", "3d", 0.5026, 0.4974, 0.9916], ["Cd", "3d", 0.8376, 0.1624, 0.498], ["O", "1a", 0, 0, 0.3512], ["O", "1b", "1/3", "2/3", 0.8873], ["O", "3d", 0.5019, 0.4981, 0.3877], ["O", "3d", 0.8464, 0.1536, 0.8947]], "relaxed_in": "r²SCAN", "starting_structure": "a calculated one, made by putting other elements into a structure from the Materials Project or the Crystallography Open Database and relaxing it with the learned potential PET-OMat"}, "values": {"host_band_gap_eV": 1.46, "stable_charges": [0], "transition_levels": [], "formation_energy_with_fermi_level_at_valence_band_top_eV": {"0": 0.05}, "formation_energy_with_fermi_level_in_mid_gap_eV": 0.05, "growth_for_these_energies": {"favours_the_defect": "most", "chemical_potentials_from_elements_at_0_K_eV": {"Mg": -4.85, "Cd": -1.41}, "in_equilibrium_with": ["the phases into which the crystal would decompose, in its place", "solid CdO from the Materials Project", "solid MgO from the Materials Project"]}}, "ground_state": {"method": "r²SCAN", "program": "our DFT code", "energy_above_hull_meV_per_atom": 89, "magnetic_order": "none"}, "notes_on_the_results": {"notes": ["Aligned by the mean electrostatic potential, HSE06's valence-band top lies 0.67 eV below r²SCAN's, and its conduction-band bottom 0.30 eV above r²SCAN's, whose gap is 0.49 eV with the supercell's settings. Unless it is said below, a deep level stays put while those edges move, so its depth changes by that edge's shift.", "The formation energies and levels are from single points in our DFT code with r²SCAN, at the same k-point, on the structures that VASP relaxed: the perfect cell's and the defect's at charges of +2 and 0. The elements' energies are our DFT code's too, as the chemical potentials are. The structures, the spins and the orbitals that decide which states count are VASP's. So are r²SCAN's own gap and band edges above.", "The defect is neutral at every Fermi level, with no level in the gap.", "At a charge of 0, it has 4 O at 1.99 Å, where Cd had 4 O at 2.18 to 2.21 Å.", "These energies put the crystal 89 meV per atom above its competing phases of other formulas, so it is taken as level with them, which narrows the chemical potentials' range or fixes them.", "With the Fermi level at the valence-band top, the formation energy is 1.06 eV at a charge of +2. By these runs that charge is never stable, and in a larger cell the defect may not keep it.", "O₂ is taken as no richer than at 1000 K and 1 bar, and all else is at 0 K. No growth is in equilibrium with so unstable a crystal. Its own atoms' chemical potentials are on average 0.09 eV higher than those that are used, and one element's may be many times that, which would shift the formation energies, but not the levels."]}, "run_times": {"this_property": ["Our DFT code, r²SCAN single point (16 atoms, 48 k-points): 10 s on 4 vCPUs (Intel Xeon).", "Our DFT code, HSE06 single point (16 atoms, 80 k-points): 66 s on 16 vCPUs (AMD EPYC).", "Our DFT code, r²SCAN single point with band energies (16 atoms, 96 k-points, bands at 4 k-points): 20 s on 4 vCPUs (AMD EPYC).", "Our DFT code, r²SCAN DFPT permittivity and Born charges with their ground state (16 atoms, 36 k-points): 3.5 min on 16 vCPUs (AMD EPYC).", "Our DFT code, r²SCAN DFPT Γ-point phonons with their ground state (16 atoms, 36 k-points): 27 min on 16 vCPUs (AMD EPYC).", "pydefect, finite-size charge corrections, 16 runs: 2 to 3 s each on 4 vCPUs (AMD EPYC), summing to 44 s.", "Our DFT code, r²SCAN single point, 3 runs (96 atoms, 1 k-point): from 66 s to 3.4 min on 4 vCPUs (Intel Xeon), summing to 6.9 min.", "Its runs, timed or not, include those on the perfect crystal, and any on an element, but not those behind its hull of competing phases."]}}